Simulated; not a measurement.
{"material": "amorphous Ta₀.₉Ca₀.₁O₂.₃₅ on SiGe₃", "family": "amorphous insulators on silicon, germanium and other cubic channels", "design": {"channel": "SiGe3", "host": "Ta", "guest": "Ca", "share": 0.1, "nitrogen": 0}, "what": "one periodic stack of amorphous Ta₀.₉Ca₀.₁O₂.₃₅ and SiGe₃(001), with two interfaces", "formula": "Ca4Ta32Ge64O100Si24", "method": "A stack is periodic, with two abrupt interfaces on SiGe₃(001), and has no native oxide, interlayer, hydrogen or fixed charge. The insulator has just enough extra anions to take the electrons of the faces' cut bonds. The channel is an unstrained, ordered cell of eight atoms, and not a random alloy. The insulator was melted and quenched between the faces by the learned potential PET-MAD, with every mass set to 25 u, under restraints that keep the channel whole, its back bonds free of anions, the anions apart and the film unpolarised. Then r²SCAN relaxed it for up to about eight steps at one k-point, with the channel's inner planes held, and lined up the two sides by the potentials at their atoms. The insulator's edges are medians over 6 cells of the glass alone, which PET-MAD quenched and r²SCAN relaxed. They are from PBE0 with 1/ε∞ of exact exchange, in one snapshot of PET-MAD's zero-point and 300 K vibrations. The channel's edges are HSE06's at r²SCAN's lattice, with the valence edge raised as spin–orbit coupling raises r²SCAN's. The code is our DFT code, but for the channel's lattice and spin–orbit shift and the glass's ε∞, which are VASP's.", "check_against_measurements": {"summary": "This method failed its check, against internal photoemission from one group on 12 channels and photoemission from seven groups on silicon. Between channels, a change in the insulator's conduction edge over the channel's valence edge was 0.68 eV off (root mean square), where 0.5 was allowed and predicting no change gives 0.70. A change of insulator was 0.69 eV off for electrons, against 0.64, and 0.87 for holes, against 0.92. Without silica, both were about twice as far off as predicting no change. Against internal photoemission, the conduction edges of insulators other than silica lay 0.5 eV too low on silicon, on average, and 0.5 eV too high on germanium. Barriers for holes were 0.7 eV too high on average, and Al₂O₃'s and HfO₂'s on silicon 0.9 to 2.3 eV too high. Nine of the alloy channels weren't compared, SiGe among them. The channel's gap, which the barrier for electrons subtracts, is unchecked, as are the density, the permittivity and the bonds.", "properties": {}}, "caveats": ["The potential feels no long-range field, and it sets where the ions near the interface end up, and so the interface's dipole. Melting eight pairs again in r²SCAN moved their mean barriers by up to 0.7 eV, and the standard errors leave that out.", "A stack has a gap if r²SCAN gives it over 0.3 eV at its one k-point. The others are averaged in, and the mean is unsound if they are the majority.", "By our own rule, a cell is partly crystallised if its cations' strongest Bragg peak is over half a perfect crystal's. Glassy ones have 0.15 to 0.4 of it, and some lie between.", "The hybrid's gaps of these glasses can miss those of real films by about 2 eV either way. Silica's is 9.9 eV against a measured 8.9 (Afanas'ev and Stesmans, 2000)."], "this_stack": {"electron_barrier_ev": 1.21, "hole_barrier_ev": 3.701, "r2scan_gap_at_one_k_point_ev": 0.931}, "mean_of_all_stacks": {"electron_barrier_ev": 1.217, "hole_barrier_ev": 3.693, "percent_with_a_gap": 100.0}, "partly_crystallised": false, "strongest_bragg_peak_of_the_cations": 0.249, "mean_atom_of_the_channel_faces": {"bonds_to_insulator_anions": 2.062, "bonds_to_insulator_cations": 0.0, "bonds_along_the_face": 0.0, "share_with_under_four_bonds": 0.0}, "largest_force_left_ev_angstrom": 0.107, "quench_ps": 14.4, "structure_from_learned_potential": {"lattice_angstrom": [[11.229, 0.0, 0.0], [0.0, 11.229, 0.0], [0.0, 0.0, 33.099]], "sites_fractional": [["Ge", 0.0209, 0.0231, 0.4255], ["Ge", 0.2276, 0.2332, 0.4173], ["Ge", 0.004, 0.4794, 0.4268], ["Ge", 0.3083, 0.7664, 0.4398], ["Ge", 0.492, 0.9836, 0.419], ["Ge", 0.7918, 0.2718, 0.4268], ["Ge", 0.539, 0.5246, 0.4273], ["Ge", 0.7345, 0.7533, 0.4203], ["Ge", 0.3789, 0.1265, 0.3796], ["Ge", 0.3773, 0.6231, 0.3856], ["Ge", 0.8794, 0.1249, 0.3799], ["Ge", 0.8851, 0.6277, 0.386], ["Si", 0.1238, 0.3766, 0.3769], ["Si", 0.1427, 0.8749, 0.3862], ["Si", 0.6438, 0.3805, 0.3853], ["Si", 0.6221, 0.8743, 0.3747], ["Si", 0.2489, 0.9998, 0.3401], ["Si", 0.2519, 0.5027, 0.3406], ["Si", 0.7505, 0.0023, 0.3389], ["Si", 0.7574, 0.5045, 0.3416], ["Ge", 1.0, 0.251, 0.3372], ["Ge", 0.0088, 0.759, 0.3428], ["Ge", 0.5092, 0.2595, 0.3419], ["Ge", 0.4953, 0.7454, 0.3383], ["Ge", 0.1264, 0.1236, 0.2968], ["Ge", 0.3736, 0.3764, 0.2968], ["Ge", 0.1264, 0.6236, 0.2968], ["Ge", 0.3736, 0.8764, 0.2968], ["Ge", 0.6264, 0.1236, 0.2968], ["Ge", 0.8736, 0.3764, 0.2968], ["Ge", 0.6264, 0.6236, 0.2968], ["Ge", 0.8736, 0.8764, 0.2968], ["Ge", 0.0014, 0.9986, 0.2535], ["Ge", 0.2486, 0.2514, 0.2535], ["Ge", 0.0014, 0.4986, 0.2535], ["Ge", 0.2486, 0.7514, 0.2535], ["Ge", 0.5014, 0.9986, 0.2535], ["Ge", 0.7486, 0.2514, 0.2535], ["Ge", 0.5014, 0.4986, 0.2535], ["Ge", 0.7486, 0.7514, 0.2535], ["Ge", 0.3736, 0.1236, 0.2111], ["Ge", 0.3736, 0.6236, 0.2111], ["Ge", 0.8736, 0.1236, 0.2111], ["Ge", 0.8736, 0.6236, 0.2111], ["Si", 0.1264, 0.3764, 0.2111], ["Si", 0.1264, 0.8764, 0.2111], ["Si", 0.6264, 0.3764, 0.2111], ["Si", 0.6264, 0.8764, 0.2111], ["Si", 0.2486, 0.9986, 0.1696], ["Si", 0.2486, 0.4986, 0.1696], ["Si", 0.7486, 0.9986, 0.1696], ["Si", 0.7486, 0.4986, 0.1696], ["Ge", 0.0014, 0.2514, 0.1696], ["Ge", 0.0014, 0.7514, 0.1696], ["Ge", 0.5014, 0.2514, 0.1696], ["Ge", 0.5014, 0.7514, 0.1696], ["Ge", 0.1264, 0.1236, 0.1272], ["Ge", 0.3736, 0.3764, 0.1272], ["Ge", 0.1264, 0.6236, 0.1272], ["Ge", 0.3736, 0.8764, 0.1272], ["Ge", 0.6264, 0.1236, 0.1272], ["Ge", 0.8736, 0.3764, 0.1272], ["Ge", 0.6264, 0.6236, 0.1272], ["Ge", 0.8736, 0.8764, 0.1272], ["Ge", 0.9985, 0.0021, 0.0858], ["Ge", 0.2498, 0.2434, 0.0837], ["Ge", 0.0024, 0.4939, 0.0817], ["Ge", 0.2533, 0.7456, 0.0831], ["Ge", 0.5038, 0.9964, 0.0837], ["Ge", 0.7459, 0.2552, 0.0818], ["Ge", 0.4958, 0.5044, 0.0833], ["Ge", 0.7577, 0.7415, 0.0863], ["Ge", 0.3662, 0.1079, 0.0409], ["Ge", 0.3676, 0.6181, 0.0357], ["Ge", 0.8658, 0.1152, 0.0418], ["Ge", 0.8651, 0.6113, 0.0399], ["Si", 0.1234, 0.3604, 0.0403], ["Si", 0.1254, 0.8765, 0.0474], ["Si", 0.6207, 0.3864, 0.041], ["Si", 0.6386, 0.869, 0.0473], ["Si", 0.2163, 0.0011, 0.0001], ["Si", 0.268, 0.4486, 0.9985], ["Si", 0.7792, 0.9574, 0.0039], ["Si", 0.7108, 0.5276, 0.9955], ["Ge", 0.0088, 0.2111, 0.9969], ["Ge", 0.9903, 0.7627, 0.0076], ["Ge", 0.4835, 0.2574, 0.0056], ["Ge", 0.5223, 0.7505, 0.0021], ["O", 0.8065, 0.7481, 0.7861], ["O", 0.1676, 0.7558, 0.464], ["O", 0.9162, 0.3023, 0.8642], ["O", 0.005, 0.6731, 0.7285], ["Ta", 0.5534, 0.3795, 0.8483], ["Ta", 0.9871, 0.14, 0.8895], ["Ta", 0.7057, 0.8828, 0.7642], ["Ta", 0.5362, 0.6534, 0.5076], ["O", 0.5814, 0.7614, 0.7565], ["O", 0.5943, 0.0308, 0.4563], ["O", 0.768, 0.852, 0.46], ["Ta", 0.9162, 0.6331, 0.7754], ["O", 0.1158, 0.7735, 0.5513], ["O", 0.1587, 0.3854, 0.7305], ["O", 0.9391, 0.3161, 0.7651], ["O", 0.2011, 0.583, 0.6795], ["Ta", 0.22, 0.4057, 0.6749], ["Ta", 0.1729, 0.6301, 0.9319], ["O", 0.1703, 0.8159, 0.6973], ["O", 0.8869, 0.8714, 0.9896], ["O", 0.7063, 0.4171, 0.8196], ["O", 0.8478, 0.6111, 0.6661], ["O", 0.2295, 0.42, 0.618], ["O", 0.0201, 0.4447, 0.6754], ["O", 0.1702, 0.428, 0.8315], ["Ta", 0.4982, 0.0563, 0.7009], ["O", 0.0908, 0.0132, 0.8997], ["O", 0.7111, 0.9987, 0.9641], ["O", 0.7854, 0.0687, 0.6452], ["O", 0.6409, 0.2551, 0.8749], ["Ca", 0.918, 0.4059, 0.9228], ["O", 0.089, 0.2765, 0.5217], ["O", 0.341, 0.9868, 0.7045], ["O", 0.3742, 0.3608, 0.984], ["O", 0.8323, 0.0778, 0.8815], ["O", 0.4831, 0.363, 0.7944], ["O", 0.07, 0.6992, 0.6303], ["O", 0.1221, 0.1372, 0.4406], ["O", 0.9581, 0.2139, 0.9445], ["O", 0.4586, 0.5878, 0.5511], ["O", 0.3266, 0.3578, 0.5411], ["O", 0.2068, 0.8797, 0.6213], ["Ta", 0.2426, 0.2824, 0.8519], ["O", 0.6324, 0.2218, 0.61], ["O", 0.7014, 0.6505, 0.5347], ["O", 0.8905, 0.2493, 0.6833], ["O", 0.2932, 0.1037, 0.8558], ["Ta", 0.0138, 0.6107, 0.6755], ["O", 0.2389, 0.9298, 0.9589], ["O", 0.6048, 0.6132, 0.6901], ["O", 0.1293, 0.2521, 0.8916], ["O", 0.3966, 0.7035, 0.4796], ["O", 0.899, 0.3745, 0.4461], ["Ta", 0.7199, 0.8084, 0.5504], ["O", 0.6203, 0.6351, 0.9821], ["O", 0.3898, 0.3313, 0.8696], ["O", 0.0623, 0.1274, 0.736], ["Ta", 0.255, 0.8768, 0.7402], ["O", 0.1069, 0.5, 0.4686], ["O", 0.6851, 0.9526, 0.8159], ["O", 0.5761, 0.9708, 0.6626], ["O", 0.399, 0.7428, 0.6775], ["O", 0.8643, 0.9734, 0.7652], ["Ta", 0.0894, 0.5657, 0.8451], ["O", 0.1802, 0.4813, 0.9595], ["O", 0.0649, 0.7208, 0.9618], ["O", 0.0205, 0.1098, 0.8288], ["Ta", 0.1976, 0.3795, 0.5046], ["Ta", 0.4958, 0.2735, 0.636], ["Ca", 0.4311, 0.6895, 0.8907], ["O", 0.1942, 0.5343, 0.5372], ["Ca", 0.9566, 0.138, 0.539], ["O", 0.5278, 0.1294, 0.8237], ["O", 0.4629, 0.4166, 0.6085], ["O", 0.8903, 0.8287, 0.5605], ["Ta", 0.7317, 0.5099, 0.693], ["O", 0.5711, 0.8229, 0.5218], ["O", 0.304, 0.6435, 0.6052], ["Ta", 0.7927, 0.2373, 0.6347], ["O", 0.951, 0.657, 0.4995], ["O", 0.5904, 0.0021, 0.7432], ["O", 0.0232, 0.5592, 0.8973], ["O", 0.4327, 0.5207, 0.7386], ["O", 0.1326, 0.1147, 0.9902], ["O", 0.6001, 0.0016, 0.8913], ["O", 0.3681, 0.9129, 0.442], ["O", 0.9324, 0.0207, 0.4712], ["Ta", 0.2673, 0.9917, 0.9031], ["Ta", 0.3817, 0.1148, 0.7995], ["O", 0.5622, 0.1729, 0.9695], ["O", 0.7643, 0.1896, 0.4719], ["Ta", 0.8481, 0.3344, 0.8135], ["Ta", 0.0272, 0.8549, 0.5929], ["Ta", 0.0253, 0.2855, 0.7153], ["O", 0.3214, 0.6718, 0.9463], ["O", 0.3303, 0.8615, 0.8812], ["Ta", 0.5497, 0.0179, 0.9435], ["O", 0.7514, 0.8594, 0.7061], ["Ta", 0.1039, 0.6648, 0.5076], ["Ta", 0.4852, 0.3527, 0.7373], ["O", 0.6264, 0.6583, 0.4446], ["O", 0.5577, 0.2191, 0.6892], ["O", 0.2229, 0.6365, 0.8742], ["O", 0.1192, 0.9134, 0.7745], ["O", 0.506, 0.8573, 0.9606], ["O", 0.7471, 0.9903, 0.5313], ["O", 0.6849, 0.8245, 0.6058], ["Ta", 0.684, 0.0969, 0.85], ["O", 0.3876, 0.1552, 0.6315], ["O", 0.3374, 0.7414, 0.7552], ["O", 0.777, 0.1825, 0.8092], ["Ta", 0.2497, 0.7373, 0.647], ["Ta", 0.7536, 0.9081, 0.652], ["O", 0.0576, 0.687, 0.8076], ["O", 0.2543, 0.2316, 0.7974], ["Ta", 0.3377, 0.4916, 0.5779], ["Ta", 0.7535, 0.016, 0.477], ["O", 0.3849, 0.3627, 0.685], ["Ta", 0.4724, 0.6752, 0.7239], ["O", 0.9337, 0.5066, 0.8174], ["O", 0.9114, 0.867, 0.6393], ["O", 0.5228, 0.4951, 0.4788], ["O", 0.7776, 0.4641, 0.9601], ["O", 0.5378, 0.5244, 0.8714], ["O", 0.0497, 0.017, 0.5855], ["O", 0.4267, 0.1828, 0.7469], ["Ca", 0.1997, 0.0815, 0.6315], ["O", 0.1445, 0.2475, 0.6702], ["O", 0.2795, 0.3165, 0.4591], ["O", 0.6392, 0.3971, 0.7287], ["O", 0.8879, 0.2481, 0.5922], ["O", 0.727, 0.3964, 0.6519], ["O", 0.3492, 0.9641, 0.7841], ["Ta", 0.0084, 0.0356, 0.779], ["O", 0.3923, 0.0735, 0.9296], ["O", 0.8258, 0.5279, 0.7421]]}, "structure_after_r2scan": {"lattice_angstrom": [[11.229, 0.0, 0.0], [0.0, 11.229, 0.0], [0.0, 0.0, 33.099]], "sites_fractional": [["Ge", 0.0246, 0.0186, 0.4235], ["Ge", 0.2296, 0.2292, 0.4164], ["Ge", 0.0035, 0.4731, 0.424], ["Ge", 0.2997, 0.7699, 0.4341], ["Ge", 0.4955, 0.9785, 0.4168], ["Ge", 0.794, 0.2641, 0.4265], ["Ge", 0.5395, 0.5191, 0.4249], ["Ge", 0.7348, 0.7454, 0.4167], ["Ge", 0.3824, 0.1243, 0.3796], ["Ge", 0.3771, 0.6175, 0.3856], ["Ge", 0.8798, 0.1182, 0.3796], ["Ge", 0.8886, 0.6246, 0.385], ["Si", 0.1267, 0.3714, 0.3761], ["Si", 0.1475, 0.8732, 0.3853], ["Si", 0.6465, 0.3758, 0.3854], ["Si", 0.6219, 0.8679, 0.3729], ["Si", 0.2496, 0.0006, 0.3394], ["Si", 0.2516, 0.5008, 0.3396], ["Si", 0.7487, 0.9998, 0.338], ["Si", 0.7582, 0.5024, 0.3412], ["Ge", 0.9984, 0.2489, 0.3368], ["Ge", 0.011, 0.7593, 0.3419], ["Ge", 0.5095, 0.2587, 0.3412], ["Ge", 0.4923, 0.741, 0.3374], ["Ge", 0.1264, 0.1236, 0.2968], ["Ge", 0.3736, 0.3764, 0.2968], ["Ge", 0.1264, 0.6236, 0.2968], ["Ge", 0.3736, 0.8764, 0.2968], ["Ge", 0.6264, 0.1236, 0.2968], ["Ge", 0.8736, 0.3764, 0.2968], ["Ge", 0.6264, 0.6236, 0.2968], ["Ge", 0.8736, 0.8764, 0.2968], ["Ge", 0.0014, 0.9986, 0.2535], ["Ge", 0.2486, 0.2514, 0.2535], ["Ge", 0.0014, 0.4986, 0.2535], ["Ge", 0.2486, 0.7514, 0.2535], ["Ge", 0.5014, 0.9986, 0.2535], ["Ge", 0.7486, 0.2514, 0.2535], ["Ge", 0.5014, 0.4986, 0.2535], ["Ge", 0.7486, 0.7514, 0.2535], ["Ge", 0.3736, 0.1236, 0.2111], ["Ge", 0.3736, 0.6236, 0.2111], ["Ge", 0.8736, 0.1236, 0.2111], ["Ge", 0.8736, 0.6236, 0.2111], ["Si", 0.1264, 0.3764, 0.2111], ["Si", 0.1264, 0.8764, 0.2111], ["Si", 0.6264, 0.3764, 0.2111], ["Si", 0.6264, 0.8764, 0.2111], ["Si", 0.2486, 0.9986, 0.1696], ["Si", 0.2486, 0.4986, 0.1696], ["Si", 0.7486, 0.9986, 0.1696], ["Si", 0.7486, 0.4986, 0.1696], ["Ge", 0.0014, 0.2514, 0.1696], ["Ge", 0.0014, 0.7514, 0.1696], ["Ge", 0.5014, 0.2514, 0.1696], ["Ge", 0.5014, 0.7514, 0.1696], ["Ge", 0.1264, 0.1236, 0.1272], ["Ge", 0.3736, 0.3764, 0.1272], ["Ge", 0.1264, 0.6236, 0.1272], ["Ge", 0.3736, 0.8764, 0.1272], ["Ge", 0.6264, 0.1236, 0.1272], ["Ge", 0.8736, 0.3764, 0.1272], ["Ge", 0.6264, 0.6236, 0.1272], ["Ge", 0.8736, 0.8764, 0.1272], ["Ge", 0.9959, 0.0049, 0.0854], ["Ge", 0.2465, 0.2447, 0.0831], ["Ge", 0.9996, 0.497, 0.0818], ["Ge", 0.2497, 0.7489, 0.083], ["Ge", 0.5005, 1.0, 0.0838], ["Ge", 0.744, 0.2573, 0.0821], ["Ge", 0.4928, 0.507, 0.0831], ["Ge", 0.7551, 0.7444, 0.0862], ["Ge", 0.3635, 0.1102, 0.0392], ["Ge", 0.3638, 0.6234, 0.0347], ["Ge", 0.8635, 0.1199, 0.0404], ["Ge", 0.8637, 0.6156, 0.0391], ["Si", 0.1205, 0.3658, 0.0396], ["Si", 0.1226, 0.8802, 0.046], ["Si", 0.6186, 0.3894, 0.041], ["Si", 0.6356, 0.8735, 0.0475], ["Si", 0.2106, 0.0063, 0.9987], ["Si", 0.2649, 0.4548, 0.998], ["Si", 0.7744, 0.9616, 0.0034], ["Si", 0.7069, 0.5329, 0.9961], ["Ge", 0.0074, 0.2177, 0.9961], ["Ge", 0.9853, 0.7688, 0.0069], ["Ge", 0.4791, 0.2644, 0.0056], ["Ge", 0.5195, 0.7556, 0.0029], ["O", 0.7879, 0.7493, 0.7836], ["O", 0.1631, 0.7565, 0.4624], ["O", 0.8997, 0.3111, 0.8627], ["O", 0.9898, 0.6756, 0.7263], ["Ta", 0.5418, 0.3873, 0.8451], ["Ta", 0.9765, 0.1519, 0.8879], ["Ta", 0.695, 0.8887, 0.7626], ["Ta", 0.527, 0.6524, 0.503], ["O", 0.5642, 0.7723, 0.754], ["O", 0.6027, 0.0325, 0.4518], ["O", 0.7738, 0.8489, 0.4545], ["Ta", 0.9002, 0.6358, 0.773], ["O", 0.1031, 0.7782, 0.5483], ["O", 0.135, 0.3952, 0.7264], ["O", 0.9238, 0.3176, 0.7624], ["O", 0.1843, 0.5931, 0.6762], ["Ta", 0.2002, 0.4152, 0.671], ["Ta", 0.1667, 0.6356, 0.9303], ["O", 0.1554, 0.8241, 0.6965], ["O", 0.8804, 0.8747, 0.988], ["O", 0.6931, 0.4246, 0.8152], ["O", 0.8298, 0.6209, 0.6634], ["O", 0.2117, 0.4321, 0.6148], ["O", 0.0041, 0.4545, 0.6698], ["O", 0.1625, 0.4422, 0.8264], ["Ta", 0.4864, 0.0618, 0.7013], ["O", 0.0832, 0.0282, 0.8979], ["O", 0.7054, 0.0056, 0.9639], ["O", 0.7649, 0.0807, 0.6442], ["O", 0.6288, 0.2637, 0.8721], ["Ca", 0.9064, 0.4159, 0.9217], ["O", 0.0874, 0.2794, 0.5218], ["O", 0.3315, 0.9896, 0.7046], ["O", 0.3699, 0.3663, 0.9829], ["O", 0.8228, 0.0864, 0.8792], ["O", 0.4715, 0.3696, 0.7914], ["O", 0.0538, 0.7112, 0.6282], ["O", 0.1218, 0.1357, 0.4395], ["O", 0.9526, 0.2229, 0.9429], ["O", 0.4416, 0.5997, 0.5479], ["O", 0.3228, 0.3686, 0.5403], ["O", 0.1852, 0.8934, 0.6199], ["Ta", 0.2298, 0.2949, 0.8476], ["O", 0.6105, 0.2301, 0.606], ["O", 0.6832, 0.6446, 0.5379], ["O", 0.8677, 0.268, 0.6794], ["O", 0.2837, 0.116, 0.8543], ["Ta", 0.996, 0.6194, 0.6726], ["O", 0.2302, 0.9358, 0.9568], ["O", 0.5884, 0.6206, 0.6882], ["O", 0.1158, 0.2678, 0.887], ["O", 0.3905, 0.6982, 0.4744], ["O", 0.9014, 0.3682, 0.4446], ["Ta", 0.7088, 0.8035, 0.5496], ["O", 0.6175, 0.6416, 0.9826], ["O", 0.3767, 0.3435, 0.8655], ["O", 0.0409, 0.1336, 0.7306], ["Ta", 0.2407, 0.8833, 0.7395], ["O", 0.1016, 0.5014, 0.467], ["O", 0.674, 0.9578, 0.8148], ["O", 0.5606, 0.9761, 0.6621], ["O", 0.3825, 0.751, 0.6761], ["O", 0.8521, 0.9774, 0.7644], ["Ta", 0.0802, 0.5769, 0.8426], ["O", 0.1794, 0.4882, 0.9581], ["O", 0.0592, 0.7242, 0.9607], ["O", 0.0082, 0.1232, 0.8262], ["Ta", 0.1939, 0.3826, 0.5031], ["Ta", 0.4728, 0.2832, 0.6318], ["Ca", 0.4185, 0.699, 0.8853], ["O", 0.185, 0.5401, 0.5354], ["Ca", 0.9375, 0.1547, 0.531], ["O", 0.5172, 0.135, 0.8214], ["O", 0.4485, 0.4343, 0.6086], ["O", 0.8766, 0.8117, 0.5596], ["Ta", 0.7144, 0.5163, 0.6896], ["O", 0.5745, 0.8203, 0.5129], ["O", 0.2879, 0.6579, 0.6034], ["Ta", 0.77, 0.247, 0.6304], ["O", 0.9413, 0.6624, 0.4948], ["O", 0.5848, 0.0133, 0.7425], ["O", 0.0162, 0.5645, 0.8949], ["O", 0.4162, 0.5271, 0.7362], ["O", 0.1293, 0.1209, 0.9872], ["O", 0.5922, 0.0122, 0.8912], ["O", 0.3742, 0.9096, 0.4415], ["O", 0.9359, 0.0135, 0.4694], ["Ta", 0.2596, 0.0019, 0.9021], ["Ta", 0.3691, 0.1188, 0.7992], ["O", 0.5556, 0.1825, 0.9677], ["O", 0.7746, 0.1841, 0.4729], ["Ta", 0.8346, 0.3403, 0.8112], ["Ta", 0.0137, 0.8609, 0.5887], ["Ta", 0.0057, 0.2923, 0.7112], ["O", 0.3154, 0.6817, 0.9423], ["O", 0.3203, 0.8742, 0.8781], ["Ta", 0.5438, 0.0264, 0.9442], ["O", 0.7396, 0.8684, 0.7043], ["Ta", 0.0937, 0.6675, 0.5043], ["Ta", 0.4671, 0.3587, 0.7344], ["O", 0.6263, 0.6533, 0.4422], ["O", 0.5325, 0.2232, 0.6846], ["O", 0.2131, 0.6464, 0.8716], ["O", 0.1066, 0.9282, 0.7731], ["O", 0.4991, 0.8688, 0.9628], ["O", 0.7458, 0.9809, 0.5288], ["O", 0.6689, 0.8339, 0.6042], ["Ta", 0.6732, 0.102, 0.8488], ["O", 0.3588, 0.1765, 0.6209], ["O", 0.3201, 0.7454, 0.7541], ["O", 0.7632, 0.1885, 0.8069], ["Ta", 0.2323, 0.7499, 0.6454], ["Ta", 0.7384, 0.9179, 0.6499], ["O", 0.0392, 0.6963, 0.8054], ["O", 0.2405, 0.2362, 0.794], ["Ta", 0.3259, 0.5057, 0.5755], ["Ta", 0.7568, 0.0073, 0.4745], ["O", 0.3633, 0.3692, 0.6825], ["Ta", 0.4559, 0.683, 0.7222], ["O", 0.9229, 0.5108, 0.8143], ["O", 0.8955, 0.8823, 0.6354], ["O", 0.5204, 0.4922, 0.4768], ["O", 0.7667, 0.4699, 0.9589], ["O", 0.5276, 0.5333, 0.8671], ["O", 0.0283, 0.0215, 0.5768], ["O", 0.4148, 0.1878, 0.7458], ["Ca", 0.1724, 0.1016, 0.6204], ["O", 0.1245, 0.2564, 0.6659], ["O", 0.2755, 0.3165, 0.4586], ["O", 0.6206, 0.4001, 0.7243], ["O", 0.866, 0.2525, 0.588], ["O", 0.7045, 0.4077, 0.6471], ["O", 0.3391, 0.9677, 0.7837], ["Ta", 0.9937, 0.0488, 0.7763], ["O", 0.3852, 0.0803, 0.9284], ["O", 0.8099, 0.5309, 0.7386]]}, "definitions": "The barrier for holes is the channel's valence edge less the insulator's, and that for electrons is the insulator's conduction edge less the channel's. By our own rule, the glass's valence edge passes over one filled level for every 20 anions, which in oxides usually puts it 0.2 to 0.7 eV under the highest, and with nitrogen can put it further. Its conduction edge passes over up to as many empty levels that are spread over fewer than ten atoms.", "run_times": ["r²SCAN and HSE06 on the channel's crystal in our DFT code (8 atoms): 227 s on 16 vCPUs (AMD EPYC).", "melt, quench and vibrations of the glass with PET-MAD, 6 runs (97 atoms): 1,862 to 2,019 s each on 4 vCPUs (AMD EPYC).", "r²SCAN relaxation of the glass in our DFT code, 6 runs (97 atoms): 222 to 972 s each on 16 vCPUs (Intel Xeon).", "levels of the glass in our DFT code, once with HSE06 and twice with dielectric-dependent PBE0, 6 runs (97 atoms): 283 to 725 s each on 16 vCPUs (Intel Xeon).", "melt and quench of the insulator on the channel with PET-MAD, 10 runs (224 atoms): 659 to 1,259 s each on 16 vCPUs (AMD EPYC, Intel Xeon).", "r²SCAN relaxation of the stack in our DFT code, 10 runs (224 atoms): 256 to 827 s each on 16 vCPUs (AMD EPYC, Intel Xeon)."]}